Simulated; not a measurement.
{"formula": "TiMnRh2", "space_group": "Fm-3m", "property": "optical response and colour of a metal", "method": {"name": "r²SCAN", "program": "dft", "known_error": "In our tests on 21 metals, its reflectance near 633 nm missed the measured one by 4 percentage points in the median, but by 19 to 28 in copper, TiN and AuAl₂, and in an earlier test by 38 in VN."}, "notes": ["The spectrum is that of independent particles, without local fields or spin–orbit coupling. The free electrons' damping isn't calculated, but taken as 0.1 eV. The transitions between bands are smeared by 0.1 eV, and their lifetimes, which would smooth peaks and dips, are left out.", "A reflectance is a flat surface's at normal incidence, and the colour is that of its mirror reflection in daylight. They and ε are means over polarisations. The film is free-standing and has that mean ε, and the sunlight is AM1.5G. The sphere is far smaller than the wavelength, and a value for a range is a mean over photon energy. The dip is the lowest clear local minimum from 390 to 750 nm, and its place is only rough.", "These are the figures of the magnetic order that is given, and can change much with that order. The plasma energy and colour can be far off if the moments are false.", "The lowest plasmon is taken as the first energy at which ε₁ rises through zero with an ε₂ under 2, or under 5 if that zero is sharp. The strongest peak of energy loss can lie far higher. Over 8 eV ε₁ often grazes zero, so the plasmon can be many eV wide, and another zero could have counted. Its energy hasn't been tested against measurement.", "The remaining notes are on the crystal's structure and ground state.", "r²SCAN can give a metal moments that are too large, or that the real one lacks, and can choose the wrong order."], "values": {"unscreened_plasma_energy_of_free_electrons_eV": 3.19, "lowest_plasmon_eV": 9.77, "interband_onset_eV": null, "reflectance_percent": {"450 nm": 57, "550 nm": 56, "633 nm": 54, "650 nm": 55}, "permittivity_at_633_nm": {"ε1": 6.6, "ε2": 25}, "dip_in_reflectance": {"wavelength_nm": 600, "reflectance_percent": 51}, "interband_ε2": {"0.5 eV": 50, "0.75 eV": 41, "1 eV": 38, "1.25 eV": 41, "1.5 eV": 29, "2 eV": 23, "3 eV": 22, "5 eV": 11}, "colour_CIELAB": {"L*": 79, "a*": -4, "b*": -1, "C*": 4}, "sunlight_absorbed_by_an_opaque_piece_percent": 42, "daylight_through_a_10_nm_film_percent": 15, "absorption_of_a_small_sphere_in_water_um2_per_um3": {"400 to 700 nm": 9.3, "700 to 1350 nm": 4.0}, "mean_interband_ε2_from_800_to_2500_nm": 39}, "structure": {"cell": {"a": 6.12}, "sites": [["Ti", "4a", 0, 0, 0], ["Mn", "4b", 0.5, 0.5, 0.5], ["Rh", "8c", 0.25, 0.25, 0.25]], "relaxed_in": "r²SCAN", "starting_structure": "a calculated one from the Open Quantum Materials Database"}, "ground_state": {"method": "r²SCAN", "program": "dft", "energy_above_hull_meV_per_atom": 0, "magnetic_order": "ferromagnetic"}, "notes_on_the_results": {"notes": ["The mean ε₁ first rises through zero at 0.50 eV, but with an ε₂ of 57 that is too damped to count as a plasmon. The lowest zero that is sharp, or has little loss, is the plasmon at 9.77 eV.", "Up to 8 eV, the mean ε₂ of the transitions between bands has a local peak of 32 at 2.3 eV. It is already over 1 at 0.3 eV, the lowest energy that is looked at, so no onset is given. A clear window, in which it stays under 1 just above the plasmon, is looked for only where the plasmon lies under 5 eV.", "Between 0.5 and 5 eV, a small sphere of it in water absorbs with its most prominent peak at 2.00 eV, where its cross-section for each volume is 7.5 μm² per μm³ and ε is 7.4 + 23i. By 5 eV that cross-section has risen further, to 46. The sphere's plasmon needs ε₁ near −3.5 and a small ε₂."]}, "run_times": {"this_property": ["r²SCAN single point with independent-particle optics (4 atoms, 15×15×15 k-mesh, 73 bands, k·p interpolation between the k-points, spin-polarised): 69 s on 4 vCPUs (AMD EPYC)."]}}